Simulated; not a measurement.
{"series": "Wet etching by peracetic acid, as an oxidant, with 3 further water molecules: Si–SiH₃, with OH or F on the centre", "what_changes": "the number of F groups on the centre", "about": "These values are gathered from the members' own records, and the series may have further members that aren't given here. A pair of members is compared in the methods that have both. The methods disagree on it if two put it in opposite orders, each by more than any stated margin, and it's otherwise too close to tell if one is within that margin. Signs are counted likewise. A percentage is null where the mean size is within the margin. Agreement between methods doesn't show that they're right.", "quantities": [{"quantity": "the free-energy barrier at 25 °C, in kJ/mol, as the largest rise from the separate reactants, their complex or an intermediate", "methods_and_checks": ["Each cluster is a free molecule, whose name gives the bond that breaks after a dash, or as atoms 1 and 2 of its SMILES, and one step's rate isn't a film's etch rate. The functionals' values are def2-TZVPD single points by PySCF 2.15.1, in SMD water unless another continuum is named, on B3LYP-D4's structures, which a learned potential proposed, and with B3LYP-D4's vibrations. Any CCSD(T) is Psi4 1.11's DLPNO, with MP2's correction to the basis limit and ωB97M-V's solvation. The separate reactants are the cluster alone, and the etchant with its waters, each at 1 mol/L but for water, which is pure. Every method's barrier is along the path whose top is the lowest found by ωB97M-V, though it may start from a minimum beside that path, and every method's highest free energy is on that same path, which needn't be the lowest by the other methods. These calculations missed their check against measurements. ωB97M-V's barriers are 13 kJ/mol (17%) off on average for molecules in water, and order 49 of 53 clearly different pairs rightly, but its differences are about as far off as the measured ones are large. Against films' etch rates it's 27 kJ/mol (30%) off for Si, Ge and their compounds, and 44 (54%) too low for metals' oxides. It orders only 24 of 35 clear pairs of films rightly, and wrongly makes nitride faster than silica in dilute HF, and Ge slower than Si in H₂O₂.", "In our oxidations by peroxides, ωB97M-V is on average 14 kJ/mol (about 12% of the barrier) above CCSD(T) at 100 highest saddles whose O–O is over 1.7 Å, by up to 49, but on average level with it at 292 shorter ones. So a barrier with a long O–O is probably too high, and its choice between two mechanisms with unlike O–O lengths is unreliable.", "The products' complex is the lowest oxidised form that was found, which may lie further steps beyond the last saddle."], "members": [{"member": "Si(OH)₃–SiH₃", "note": "Oxidation in several steps.", "ωB97M-V": 83.9, "PBE0-D3(BJ)": 82.4, "r²SCAN-D4": 75.1, "LC-ωPBE-D3(BJ)": 92.2, "CCSD(T)": 94.6, "ωB97M-V in C-PCM": 87.0}, {"member": "Si(OH)₂F–SiH₃", "note": "Oxidation in several steps.", "ωB97M-V": 64.8, "PBE0-D3(BJ)": 51.8, "r²SCAN-D4": 36.1, "LC-ωPBE-D3(BJ)": 83.1, "ωB97M-V in C-PCM": 70.1}, {"member": "Si(OH)F₂–SiH₃", "note": "Oxidation in several steps.", "ωB97M-V": 54.9, "PBE0-D3(BJ)": 44.0, "r²SCAN-D4": 33.8, "LC-ωPBE-D3(BJ)": 72.6, "ωB97M-V in C-PCM": 68.0}, {"member": "SiF₃–SiH₃", "note": "Oxidation in several steps.", "ωB97M-V": 52.5, "PBE0-D3(BJ)": 39.0, "r²SCAN-D4": 27.9, "LC-ωPBE-D3(BJ)": 71.8, "ωB97M-V in C-PCM": 63.3}], "agreement": {"margin": 4.0, "all methods": {"on_each_member's_sign": {"agree": 4, "disagree": 0}, "on_each_pair's_order": {"agree": 4, "disagree": 0, "too_close_to_tell": 2}}, "PBE0-D3(BJ) against ωB97M-V": {"on_each_member's_sign": {"agree": 4, "disagree": 0}, "on_each_pair's_order": {"agree": 5, "disagree": 0, "too_close_to_tell": 1}, "mean_difference": -9.72, "mean_absolute_difference_as_percent_of_the_mean_size": 15.2, "mean_absolute_difference_in_changes_between_members_as_percent_of_their_mean_size": 36.6}, "r²SCAN-D4 against ωB97M-V": {"on_each_member's_sign": {"agree": 4, "disagree": 0}, "on_each_pair's_order": {"agree": 4, "disagree": 0, "too_close_to_tell": 2}, "mean_difference": -20.8, "mean_absolute_difference_as_percent_of_the_mean_size": 32.5, "mean_absolute_difference_in_changes_between_members_as_percent_of_their_mean_size": 60.7}, "LC-ωPBE-D3(BJ) against ωB97M-V": {"on_each_member's_sign": {"agree": 4, "disagree": 0}, "on_each_pair's_order": {"agree": 5, "disagree": 0, "too_close_to_tell": 1}, "mean_difference": 15.9, "mean_absolute_difference_as_percent_of_the_mean_size": 24.8, "mean_absolute_difference_in_changes_between_members_as_percent_of_their_mean_size": 32.3}, "ωB97M-V in C-PCM against ωB97M-V": {"on_each_member's_sign": {"agree": 4, "disagree": 0}, "on_each_pair's_order": {"agree": 4, "disagree": 0, "too_close_to_tell": 2}, "mean_difference": 8.07, "mean_absolute_difference_as_percent_of_the_mean_size": 12.6, "mean_absolute_difference_in_changes_between_members_as_percent_of_their_mean_size": 34.1}}}, {"quantity": "the path's highest free energy above the separate reactants at 25 °C, in kJ/mol", "methods_and_checks": ["Each cluster is a free molecule, whose name gives the bond that breaks after a dash, or as atoms 1 and 2 of its SMILES, and one step's rate isn't a film's etch rate. The functionals' values are def2-TZVPD single points by PySCF 2.15.1, in SMD water unless another continuum is named, on B3LYP-D4's structures, which a learned potential proposed, and with B3LYP-D4's vibrations. Any CCSD(T) is Psi4 1.11's DLPNO, with MP2's correction to the basis limit and ωB97M-V's solvation. The separate reactants are the cluster alone, and the etchant with its waters, each at 1 mol/L but for water, which is pure. Every method's barrier is along the path whose top is the lowest found by ωB97M-V, though it may start from a minimum beside that path, and every method's highest free energy is on that same path, which needn't be the lowest by the other methods. These calculations missed their check against measurements. ωB97M-V's barriers are 13 kJ/mol (17%) off on average for molecules in water, and order 49 of 53 clearly different pairs rightly, but its differences are about as far off as the measured ones are large. Against films' etch rates it's 27 kJ/mol (30%) off for Si, Ge and their compounds, and 44 (54%) too low for metals' oxides. It orders only 24 of 35 clear pairs of films rightly, and wrongly makes nitride faster than silica in dilute HF, and Ge slower than Si in H₂O₂.", "In our oxidations by peroxides, ωB97M-V is on average 14 kJ/mol (about 12% of the barrier) above CCSD(T) at 100 highest saddles whose O–O is over 1.7 Å, by up to 49, but on average level with it at 292 shorter ones. So a barrier with a long O–O is probably too high, and its choice between two mechanisms with unlike O–O lengths is unreliable.", "The products' complex is the lowest oxidised form that was found, which may lie further steps beyond the last saddle."], "members": [{"member": "Si(OH)₃–SiH₃", "ωB97M-V": 83.9, "PBE0-D3(BJ)": 82.4, "r²SCAN-D4": 75.1, "LC-ωPBE-D3(BJ)": 92.2, "CCSD(T)": 94.6, "ωB97M-V in C-PCM": 87.0}, {"member": "Si(OH)₂F–SiH₃", "ωB97M-V": 64.8, "PBE0-D3(BJ)": 51.8, "r²SCAN-D4": 36.1, "LC-ωPBE-D3(BJ)": 83.1, "ωB97M-V in C-PCM": 70.1}, {"member": "Si(OH)F₂–SiH₃", "ωB97M-V": 54.9, "PBE0-D3(BJ)": 44.0, "r²SCAN-D4": 33.8, "LC-ωPBE-D3(BJ)": 72.6, "ωB97M-V in C-PCM": 68.0}, {"member": "SiF₃–SiH₃", "ωB97M-V": 52.5, "PBE0-D3(BJ)": 39.0, "r²SCAN-D4": 27.9, "LC-ωPBE-D3(BJ)": 71.8, "ωB97M-V in C-PCM": 63.3}], "agreement": {"margin": 4.0, "all methods": {"on_each_member's_sign": {"agree": 4, "disagree": 0}, "on_each_pair's_order": {"agree": 4, "disagree": 0, "too_close_to_tell": 2}}, "PBE0-D3(BJ) against ωB97M-V": {"on_each_member's_sign": {"agree": 4, "disagree": 0}, "on_each_pair's_order": {"agree": 5, "disagree": 0, "too_close_to_tell": 1}, "mean_difference": -9.72, "mean_absolute_difference_as_percent_of_the_mean_size": 15.2, "mean_absolute_difference_in_changes_between_members_as_percent_of_their_mean_size": 36.6}, "r²SCAN-D4 against ωB97M-V": {"on_each_member's_sign": {"agree": 4, "disagree": 0}, "on_each_pair's_order": {"agree": 4, "disagree": 0, "too_close_to_tell": 2}, "mean_difference": -20.8, "mean_absolute_difference_as_percent_of_the_mean_size": 32.5, "mean_absolute_difference_in_changes_between_members_as_percent_of_their_mean_size": 60.7}, "LC-ωPBE-D3(BJ) against ωB97M-V": {"on_each_member's_sign": {"agree": 4, "disagree": 0}, "on_each_pair's_order": {"agree": 5, "disagree": 0, "too_close_to_tell": 1}, "mean_difference": 15.9, "mean_absolute_difference_as_percent_of_the_mean_size": 24.8, "mean_absolute_difference_in_changes_between_members_as_percent_of_their_mean_size": 32.3}, "ωB97M-V in C-PCM against ωB97M-V": {"on_each_member's_sign": {"agree": 4, "disagree": 0}, "on_each_pair's_order": {"agree": 4, "disagree": 0, "too_close_to_tell": 2}, "mean_difference": 8.07, "mean_absolute_difference_as_percent_of_the_mean_size": 12.6, "mean_absolute_difference_in_changes_between_members_as_percent_of_their_mean_size": 34.1}}}, {"quantity": "the free energy of the whole reaction with the neutral reagent, between separate molecules with no explicit water at 25 °C, in kJ/mol", "methods_and_checks": ["Each cluster is a free molecule, whose name gives the bond that breaks after a dash, or as atoms 1 and 2 of its SMILES, and one step's rate isn't a film's etch rate. The functionals' values are def2-TZVPD single points by PySCF 2.15.1, in SMD water unless another continuum is named, on B3LYP-D4's structures, which a learned potential proposed, and with B3LYP-D4's vibrations. Any CCSD(T) is Psi4 1.11's DLPNO, with MP2's correction to the basis limit and ωB97M-V's solvation. The separate reactants are the cluster alone, and the etchant with its waters, each at 1 mol/L but for water, which is pure.", "Against eight measured equilibria, ωB97M-V's net reactions are 28 kJ/mol (109%) too favourable for the four in which HF replaces a borate's OH, and 6 (47%) off on average for the rest."], "members": [{"member": "Si(OH)₃–SiH₃", "ωB97M-V": -550.3, "PBE0-D3(BJ)": -522.1, "r²SCAN-D4": -530.3, "LC-ωPBE-D3(BJ)": -539.9, "CCSD(T)": -558.4, "ωB97M-V in C-PCM": -550.5}, {"member": "Si(OH)₂F–SiH₃", "ωB97M-V": -547.5, "PBE0-D3(BJ)": -520.2, "r²SCAN-D4": -528.7, "LC-ωPBE-D3(BJ)": -537.0, "CCSD(T)": -556.6, "ωB97M-V in C-PCM": -548.0}, {"member": "Si(OH)F₂–SiH₃", "ωB97M-V": -541.5, "PBE0-D3(BJ)": -515.2, "r²SCAN-D4": -524.1, "LC-ωPBE-D3(BJ)": -531.3, "CCSD(T)": -551.8, "ωB97M-V in C-PCM": -542.1}, {"member": "SiF₃–SiH₃", "ωB97M-V": -537.2, "PBE0-D3(BJ)": -511.5, "r²SCAN-D4": -520.2, "LC-ωPBE-D3(BJ)": -527.6, "CCSD(T)": -548.6, "ωB97M-V in C-PCM": -538.1}], "agreement": {"margin": 4.0, "all methods": {"on_each_member's_sign": {"agree": 4, "disagree": 0}, "on_each_pair's_order": {"agree": 4, "disagree": 0, "too_close_to_tell": 2}}, "PBE0-D3(BJ) against ωB97M-V": {"on_each_member's_sign": {"agree": 4, "disagree": 0}, "on_each_pair's_order": {"agree": 4, "disagree": 0, "too_close_to_tell": 2}, "mean_difference": 26.9, "mean_absolute_difference_as_percent_of_the_mean_size": 4.9, "mean_absolute_difference_in_changes_between_members_as_percent_of_their_mean_size": 18.8}, "r²SCAN-D4 against ωB97M-V": {"on_each_member's_sign": {"agree": 4, "disagree": 0}, "on_each_pair's_order": {"agree": 4, "disagree": 0, "too_close_to_tell": 2}, "mean_difference": 18.3, "mean_absolute_difference_as_percent_of_the_mean_size": 3.4, "mean_absolute_difference_in_changes_between_members_as_percent_of_their_mean_size": 23.0}, "LC-ωPBE-D3(BJ) against ωB97M-V": {"on_each_member's_sign": {"agree": 4, "disagree": 0}, "on_each_pair's_order": {"agree": 4, "disagree": 0, "too_close_to_tell": 2}, "mean_difference": 10.2, "mean_absolute_difference_as_percent_of_the_mean_size": 1.9, "mean_absolute_difference_in_changes_between_members_as_percent_of_their_mean_size": 6.4}, "CCSD(T) against ωB97M-V": {"on_each_member's_sign": {"agree": 4, "disagree": 0}, "on_each_pair's_order": {"agree": 4, "disagree": 0, "too_close_to_tell": 2}, "mean_difference": -9.72, "mean_absolute_difference_as_percent_of_the_mean_size": 1.8, "mean_absolute_difference_in_changes_between_members_as_percent_of_their_mean_size": 24.5}, "ωB97M-V in C-PCM against ωB97M-V": {"on_each_member's_sign": {"agree": 4, "disagree": 0}, "on_each_pair's_order": {"agree": 4, "disagree": 0, "too_close_to_tell": 2}, "mean_difference": -0.55, "mean_absolute_difference_as_percent_of_the_mean_size": 0.1, "mean_absolute_difference_in_changes_between_members_as_percent_of_their_mean_size": 4.9}}}]}